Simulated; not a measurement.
{"formula": "Ba3Sr2Ca2", "space_group": "C2/m", "property": "plasma frequency and Fermi velocity", "method": {"name": "r²SCAN", "program": "The DFT code and BoltzTraP2 26.3.1", "known_error": "In our tests on 28 metals, its plasma frequencies missed the measured ones by 13% in the median and were mostly too high, most of all in the magnets Fe and FeSn, at 1.7 and 2.6 times the measured."}, "notes": ["BoltzTraP2 interpolated the bands from 1148 irreducible k-points. The sums over the Fermi surface are at 300 K, without spin–orbit coupling. The plasma frequency is Drude's, unscreened. All electrons are taken to have one mean free path λ, which isn't calculated. Correlations that make electrons heavier are left out.", "These are the figures of the magnetic order that is given, and can change much with that order."], "caution": "The crystal's structure or ground state is in some doubt; see the notes after the results.", "structure": {"cell": {"a": 15.594, "b": 4.785, "c": 10.806, "beta": 97.57}, "sites": [["Ba", "2a", 0, 0, 0], ["Ba", "4i", 0.2707, 0, 0.8403], ["Sr", "4i", 0.1375, 0, 0.4396], ["Ca", "4i", 0.4404, 0, 0.2994]], "relaxed_in": "r²SCAN", "starting_structure": "a calculated one from the Alexandria database"}, "values": {"plasma_frequency_eV": 0.57, "rms_fermi_velocity_1e5_m_per_s": 1.73, "resistivity_times_mean_free_path_1e-16_ohm_m2": 288, "lowest_plasma_frequency_eV": 0.44, "highest_plasma_frequency_eV": 0.7, "resistivity_times_mean_free_path_along_best_axis_1e-16_ohm_m2": 215, "resistivity_times_mean_free_path_along_worst_axis_1e-16_ohm_m2": 430, "spin_polarisation_of_current_percent": 51}, "ground_state": {"method": "r²SCAN", "program": "dft", "energy_above_hull_meV_per_atom": 16, "magnetic_order": "ferrimagnetic", "kind_of_order_is_decided_in_this_method": false}, "notes_on_the_results": {"notes": ["The plasma frequency is 0.70 eV at 6° from c, 0.54 along b and 0.44 at 6° from the normal to the bc plane, with a root mean square of 0.57.", "The resistivity times λ is 215 × 10⁻¹⁶ Ω m² at 2° from c, 293 along b and 430 at 2° from the normal to the bc plane, with a harmonic mean of 288.", "The mean plasma frequency is 0.50 eV for the majority spin and 0.28 eV for the minority spin, which add in squares. In these sums the two spins have 0.17 and 0.07 states per eV and atom, with root-mean-square velocities of 1.79 and 1.57 × 10⁵ m/s. With one relaxation time, the current's spin polarisation is 51%, in favour of the majority spin.", "The remaining notes are on the crystal's structure and ground state.", "The magnetic order is undecided, since a rougher run with opposed spins, which are slight within the atomic spheres, ended near or below parallel spins and wasn't followed up. DFT often gives a metal weak moments that the real one lacks, so this one's may not be real.", "In its magnetic order, a distortion shifts atoms by up to 0.02 Å, which is averaged out in the structure that is given."]}, "run_times": {"this_property": ["r²SCAN single point with band energies, 7 runs (7 atoms, 240 k-points, spin-polarised): from 95 s (bands at 58 k-points) to 3.9 min (bands at 1,148 k-points) on 16 vCPUs (AMD EPYC), summing to 17 min.", "BoltzTraP2, band interpolation and Boltzmann transport, 4 runs (7 atoms): from 4 s (13 bands, 58 irreducible k-points) to 9 s (14 bands, 1,148 irreducible k-points) on 4 vCPUs (AMD EPYC), summing to 21 s.", "Together these used 4.5 vCPU-hours."]}}